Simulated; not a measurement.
{"formula": "Mg3B7O13F", "space_group": "R3c", "property": "electronic permittivity and Born charges", "method": {"name": "HSE06 perturbation theory, with the ions held, on the structure from r²SCAN", "program": "dft", "known_error": "In our tests of HSE06 on 19 crystals without moments, the electronic permittivity was typically 2% from the measured one, and at worst 35% too low."}, "notes": ["The indices and the reflectance, at normal incidence, hold well below the gap and above the vibrations, and the polarisability is by Clausius and Mossotti's relation. A single permittivity is a mean over directions, and the single index and the reflectance follow from the mean electronic permittivity. The principal indices are listed lowest first, and the birefringence is their spread.", "Tensors have x along a and y in the plane of a and b, and a Born tensor is that of the atom at its site's listed position, with a row for each direction of the field. An element's sites are numbered in the structure's order.", "The structure's stability wasn't tested in HSE06.", "The remaining notes are on the crystal's structure and ground state.", "The gap in r²SCAN is typically 20 to 30% too narrow, by our tests."], "structure": {"cell": {"a": 8.46, "c": 21.13}, "sites": [["Mg", "18b", 0.059, 0.529, 0], ["B", "6a", 0, 0, 0.1122], ["B", "18b", 0.0055, 0.4996, 0.2591], ["B", "18b", 0.1009, 0.2053, 0.4807], ["O", "6a", 0, 0, 0.4975], ["O", "18b", 0.0226, 0.4389, 0.6971], ["O", "18b", 0.0272, 0.2268, 0.9219], ["O", "18b", 0.0679, 0.3719, 0.1391], ["O", "18b", 0.1642, 0.0055, 0.6146], ["F", "6a", 0, 0, 0.3064]], "relaxed_in": "r²SCAN", "starting_structure": "a guess, made by putting other elements into another crystal's structure, and relaxing or resizing it with learned potentials"}, "values": {"electronic_permittivity": 2.53, "refractive_index": 1.59, "principal_refractive_indices": [1.572, 1.598, 1.598], "birefringence": 0.026, "reflectance_below_the_gap": 0.052, "electronic_polarisability_Å3_per_formula_unit": 17.6, "electronic_permittivity_tensor": [[2.55, 0, 0], [0, 2.55, 0], [0, 0, 2.47]], "born_charges_e": [{"site": "Mg", "mean": 2.13, "tensor": [[2.08, -0.17, 0.33], [-0.2, 2.31, 0.2], [0.33, 0.2, 2.01]]}, {"site": "B1", "mean": 2.19, "tensor": [[2.63, -0.25, 0], [0.25, 2.63, 0], [0, 0, 1.31]]}, {"site": "B2", "mean": 2.36, "tensor": [[2.52, 0.16, -0.28], [0.33, 2.17, -0.05], [-0.17, -0.26, 2.39]]}, {"site": "B3", "mean": 2.34, "tensor": [[2.32, -0.06, -0.23], [0.06, 2.38, 0.13], [0.16, 0.13, 2.31]]}, {"site": "O1", "mean": -1.75, "tensor": [[-1.98, -0.01, 0], [0.01, -1.98, 0], [0, 0, -1.29]]}, {"site": "O2", "mean": -1.67, "tensor": [[-1.28, -0.23, 0.51], [-0.2, -1.5, 0.15], [0.43, 0.13, -2.23]]}, {"site": "O3", "mean": -1.66, "tensor": [[-2.1, -0.14, -0.4], [-0.06, -1.11, 0.13], [-0.35, 0.07, -1.77]]}, {"site": "O4", "mean": -1.64, "tensor": [[-1.53, 0.19, 0.46], [0.25, -1.99, -0.33], [0.53, -0.32, -1.42]]}, {"site": "O5", "mean": -1.62, "tensor": [[-2.26, 0.36, -0.03], [0.44, -1.59, -0.28], [-0.19, -0.22, -1.02]]}, {"site": "F", "mean": -1.15, "tensor": [[-1.28, 0, 0], [0, -1.28, 0], [0, 0, -0.88]]}]}, "ground_state": {"method": "r²SCAN", "program": "dft", "energy_above_hull_meV_per_atom": 0, "magnetic_order": "none"}, "run_times": {"this_property": ["HSE06 single point (48 atoms, 9 k-points): 41 s on 16 vCPUs (Intel Xeon).", "HSE06 DFPT permittivity and Born charges with their ground state (48 atoms, 9 k-points, further k-points of its own for the field's response): 3.1 min on 16 vCPUs (Intel Xeon).", "Together these used 61 vCPU-minutes."]}}